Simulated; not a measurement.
{"formula": "Ba3Y2O6", "space_group": "I4/mmm", "property": "point defect", "of": {"defect": "interstitial Ba"}, "method": {"name": "r²SCAN supercell at one k-point, searched from several starting structures in PBEsol, relaxed in VASP, given its energies by single points in our DFT code, corrected for its size, and set against HSE06's band edges", "program": "VASP 6.6.1 for the supercells' structures, with our DFT code for their energies, our DFT code for the band edges and the permittivity, and pydefect 0.10.1 for the correction", "known_error": "This sort of defect wasn't checked systematically, but donors' levels deeper than 0.1 eV were 0.4 eV from measured ones on average, and anion vacancies' 0.6 eV; formation energies were 0.5 eV off for Schottky and Frenkel pairs, nearly all in halides, and a like calculation of neutral oxygen vacancies was 0.8 eV off. All those tests but the oxygen vacancies' had VASP's energies for the supercells, and not our DFT code's. The cells weren't relaxed again in our DFT code, which would usually change the energies only slightly."}, "notes": ["Charges from +2 to 0 were calculated, in a supercell of 55 atoms whose images lie 9.8 Å apart. There, at one mean-value k-point, away from Γ, VASP relaxed eight defect structures with PBEsol, and then, with r²SCAN, the best at each charge that the defect held. A relaxation stops, often at its first step in the second functional, once it is predicted to gain under 4 meV more in the first or 8 meV in the second, and that gain is counted. One that runs out of steps may have up to 50 meV left. The size correction (after Kumagai and Oba) uses a static permittivity of 21 to 59 by axis.", "Only its likeliest places were calculated, so a lower one may have been missed. Only the nearest neighbours are listed, so longer bonds may be left out. HSE06 often makes so wide a gap too narrow, by a few tenths of an eV or, in the widest, by over 2 eV, so levels may lie further from one edge or both than is given, and one just inside the true gap may be missed. The edges' error also passes into the formation energies of charged states, and of those with a shallow or localised carrier.", "The remaining notes are on the crystal's structure and ground state.", "The gap in r²SCAN is typically 20 to 30% too narrow, by our tests."], "caution": "Some of these results are doubtful; see the notes after them.", "structure": {"cell": {"a": 4.374, "c": 21.475}, "sites": [["Ba", "2a", 0, 0, 0], ["Ba", "4e", 0, 0, 0.1828], ["Y", "4e", 0, 0, 0.3987], ["O", "4e", 0, 0, 0.3001], ["O", "8g", 0, 0.5, 0.0826]], "relaxed_in": "r²SCAN", "starting_structure": "a calculated one from the Materials Project"}, "values": {"host_band_gap_eV": 3.99, "stable_charges": [2, 1], "further_charges_may_be_stable": true, "transition_levels": [{"charges": "+2/+1", "above_valence_band_eV": null, "below_conduction_band_eV": null}], "formation_energy_with_fermi_level_at_valence_band_top_eV": {"+2": -5.15, "+1": null}, "formation_energy_with_fermi_level_in_mid_gap_eV": -1.17, "growth_for_these_energies": {"favours_the_defect": "most", "chemical_potentials_from_elements_at_0_K_eV": {"Ba": -0.06}, "in_equilibrium_with": ["the phases into which the crystal would decompose, in its place", "solid BaO from the Materials Project", "solid Ba₂O from our own calculations"]}, "opposite_growth": {"chemical_potentials_from_elements_at_0_K_eV": {"Ba": -4.42}, "in_equilibrium_with": ["the phases into which the crystal would decompose, in its place", "O₂ gas at 1000 K and 1 bar", "solid BaO from the Materials Project"], "adds_to_formation_energy_eV": 4.36}}, "ground_state": {"method": "r²SCAN", "program": "our DFT code", "energy_above_hull_meV_per_atom": 48, "magnetic_order": "none"}, "notes_on_the_results": {"notes": ["Aligned by the mean electrostatic potential, HSE06's valence-band top lies 0.74 eV below r²SCAN's, and its conduction-band bottom 0.34 eV above r²SCAN's, whose gap is 2.91 eV with the supercell's settings. Unless it is said below, a deep level stays put while those edges move, so its depth changes by that edge's shift.", "The formation energies and levels are from single points in our DFT code with r²SCAN, at the same k-point, on the structures that VASP relaxed: the perfect cell's and the defect's at charges of +2, +1 and 0. The elements' energies are our DFT code's too, as the chemical potentials are. The structures, the spins, the orbitals that decide which states count, the trapped electron's binding and the band masses are VASP's. So are r²SCAN's own gap and band edges above.", "The level (+2/+1) isn't settled: at a charge of +1, the search for a trapped electron found only one that has at most a quarter of its orbital on any one atom, and whose depth this method can't give. Such a carrier can still be a small polaron that one atom shares with its neighbours. By r²SCAN or r²SCAN+rVV10, with the self-interaction taken out, most that we examined had over two thirds of their orbital on seven atoms. It isn't known whether the defect can turn negative.", "At a charge of +2, it has 6 O at 2.69 to 2.72 Å and 4 Ba at 3.18 Å, and 2 O atoms have moved 0.9 Å towards it.", "These energies put the crystal 48 meV per atom above its competing phases of other formulas, so it is taken as level with them, which narrows the chemical potentials' range or fixes them. From its element at 0 K, whatever else that would form, it costs 0.06 eV less.", "At a charge of +2 at least one starting structure didn't settle, or rearranged the whole cell, and is left out.", "These further numbers aren't settled. A state at a charge of +1 isn't counted, since a carrier might trap itself more deeply. If it is counted, then by r²SCAN's own states, at +2, +1 and 0, the metastable (+1/0) lies 0.62 eV below the conduction-band bottom, and (+2/+1) lies 1.87 eV inside the conduction band. At a charge of +1 the search for a trapped electron found one that is bound by 0.45 eV, but only 22% of it lies on its leading atom. The distortion that traps the electron costs 1.00 eV, so that its light would peak at 2.54 eV.", "Whether a charge more negative than +1 is stable isn't known, since that turns on an energy that this method can't give.", "These numbers aren't settled, and are only for information. With the Fermi level at the valence-band top, the formation energy came out at −1.21 eV or less at a charge of +1 and 2.77 eV or less at 0. A bound isn't a run's energy, but that of the next charge with a weakly bound carrier added.", "O₂ is taken as no richer than at 1000 K and 1 bar, and all else is at 0 K. With the Fermi level less than 2.58 eV above the valence-band top its energy is below zero, so it would form until it had pushed the Fermi level back.", "The remaining notes are on the crystal's structure and ground state.", "Learned potentials relaxed some other structures of this formula and put them higher, and DFT didn't calculate them, so one may still be lower."]}, "run_times": {"this_property": ["Our DFT code, r²SCAN single point, 5 runs: from 3 s (11 atoms, 64 k-points) to 72 s (56 atoms, 1 k-point, spin-polarised) on 4 vCPUs, summing to 3.0 min.", "Our DFT code, HSE06 single point (11 atoms, 64 k-points): 11 min on 16 vCPUs (AMD EPYC).", "Our DFT code, r²SCAN single point with band energies (11 atoms, 147 k-points, bands at 4 k-points): 9 s on 4 vCPUs (AMD EPYC).", "Our DFT code, r²SCAN DFPT Γ-point phonons, permittivity and Born charges with their ground state (11 atoms, 72 k-points, further k-points of its own for the field's response): 20 s on 16 vCPUs (AMD EPYC).", "pydefect, finite-size charge corrections, 12 runs: 2 to 4 s each on 4 vCPUs (AMD EPYC), summing to 35 s.", "Its runs, timed or not, include those on the perfect crystal, and any on an element, but not those behind its hull of competing phases."]}}